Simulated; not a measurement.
{"title": "Selective deposition: RuO₄ [ruthenium tetroxide] on a layer of the inhibitor benzaldehyde on bare Ru(0001)", "layer": {"each_molecule_binds_by": "benzaldehyde → C₇H₅O* + ½ H₂", "molecules_in_the_full_cell": 4, "molecules_per_nm2": 2.5, "note": "The layer is taken as given here, whether or not it would form and last at a process's temperature."}, "notation": "A star marks what is bound to the surface, and an inhibitor's group is written as its formula in square brackets.", "series": [{"series": "Selective deposition: RuO₄ [ruthenium tetroxide] on a layer of benzaldehyde on each surface", "what_changes": "the surface"}, {"series": "Selective deposition: each precursor on a layer of benzaldehyde on bare Ru(0001)", "what_changes": "the precursor"}, {"series": "Selective deposition: RuO₄ [ruthenium tetroxide] on a layer of each inhibitor on bare Ru(0001)", "what_changes": "the inhibitor"}], "method": {"slab": "The slab was cut from the bulk crystal, with 4 atomic layers. The lowest 2 are held at the bulk's places. Its pattern was then repeated in a wider cell. Learned potentials proposed the layer's packing. For this record DFT relaxed all but the 50 held atoms of the slab's 152 (Ru₁₀₀C₂₈H₂₀O₄), in a periodic cell of 13.49 by 13.49 Å at 120° (1.57 nm²) that is 25 Å high. Those atoms and that height are the full layer's.", "dft": "Plane-wave PAW DFT, with a cutoff of 540 eV (around which the plane waves fade out), a 2×2 mesh of k-points shifted from Γ by 0.5 and 0.5 of a step, Gaussian smearing of 0.2 eV and a dipole correction. Each gas is one molecule in a box, at the same cutoff. Structures were converged on r²SCAN+rVV10's own forces, to 0.05 eV/Å, or at worst 0.1, unless a doubt says otherwise, by our optimiser, in which a learned potential only chooses the next point. Each energy is then a single point with a search for lower electronic states, magnetic ones included. The values in optB88-vdW and rev-vdW-DF2 are such single points on r²SCAN+rVV10's structures, and not those methods' own minima or saddles.", "search": "The structures were proposed by the potential PET-MAD (PET-MAD-S 1.6, learned from r²SCAN without spin), with D3(BJ) added. For binding, the whole precursor was dropped on the layer from up to 32 starts, and the lowest were briefly annealed with the layer. A reaction's own start counts as bound too, unless the potential's way in to it has a hump that would hinder it. A lower start behind such a hump is noted, or listed as a reaction if it binds by over 1.8 eV. Each search's energies count from the lowest, in DFT, of a few forms of the layer alone, among them any lower one that it had itself made. These reactions were searched, unless a note says otherwise: the sort that is fastest on the clean face and up to two others, at the roomiest places that the layer leaves, and the likeliest of a few sorts of attack on the inhibitor. For each, the precursor was lowered into the layer from up to 32 starts, held with its bonds half made, and annealed. The lowest structures were climbed to saddles, or scanned along those bonds. Where the top was low, the precursor was also drawn back out by stages, to look for a higher point on its way in. DFT then converged the best path's top and its products, but didn't follow the path between them. A saddle has a negative curvature in DFT along the reacting bonds, and may have soft unstable motions besides. Where none was reached, the top is a structure that springs held, without the springs' energy, which can lie above or below the true saddle. Where the way in has a top too, the values are for the one whose free energy at 500 K is estimated to be higher, and each rate takes whichever is higher by its own method and temperature. A second learned potential also annealed some of the best structures, and its structure is used where DFT found that clearly lower. A lower pose or path, or another reaction altogether, may exist.", "warnings": "The optimiser's points go through the program's interface for dynamics, which can warn of a trajectory's energy whenever the search jumps to an unrelated structure. A real change of electronic state at a given structure shows against its single point, and is then listed as a doubt.", "states": "All of these are r²SCAN+rVV10's, unless a key names another method. An atom's number is its place in the cell, and a bonded neighbour is any atom within about 1.3 times the sum of the covalent radii, which at a saddle can be a mere contact. Energies count from the surface before the step, with any arriving gas far away. Atoms' moments are Hirshfeld's. The dipole is the whole cell's, and is positive where its positive end is on top. The room above a site is the mean distance to the inhibitors' nearest heavy atom from points 1.5, 3 and 4.5 Å above it, each counted up to 6 Å. Positions are those of the precursor and the atoms that hold it, with the vacuum along +z.", "rates": "Rates are by transition-state theory, from each named method's energies on r²SCAN+rVV10's structures, with a value for each temperature. The spread is the range of the methods' logarithms. rev-vdW-DF2 and optB88-vdW are close kin, so their agreement shows little. Gases are ideal, with their translation, rigid rotation, symmetry number and spin. Vibrations from the clean face are r²SCAN+rVV10's harmonic ones for the same sort of state without the inhibitor, so they leave out any entropy that crowding takes. Estimated vibrations come from a rule of ours, which turns a gas's rigid motions into soft vibrations and is fitted to calculated ones, so their prefactors are only typical ones. On 919 calculated states, most of them outside that fit, it misses the free energy's thermal part by 12% on average (about 13-fold in a rate at 280 °C), and by far more with bulky ligands, so it's shifted to match a like calculated state where there is one. Every site is taken to cover 0.2 nm², to match the calculated one, to ignore its neighbours and to trap each molecule that strikes it while it's empty. Desorption follows from that by detailed balance. “At once” marks a constant over kT/h, about 10¹³ s⁻¹, where this theory fails and no spread is given. A reaction's rate is how fast an unreacted site is converted for good, if that were its only reaction. A product can fall back until its by-product leaves, or until a further step uses it up, which is assumed to take a second. Only the time that a site spends unreacted is counted, so a rate can exceed that step's. A reaction with no barrier, whose product lies below the bound molecule, is taken straight from the gas, with no wait as that molecule, so its rate is an upper limit. The rate includes the wait for a molecule, so it can't exceed the collisions, and methods that all reach that limit may still differ on the barrier. Tunnelling, other conformers and a weakly bound molecule's free gliding are left out, so the spread isn't the whole error. These are single steps on an ideal face, and not rates of growth."}, "known_errors": ["This method's transition states missed our check against measurements: r²SCAN+rVV10 put 18 of 19, mostly of small molecules on silicon and metals, lower against the gas than experiments do, and was off by 0.38 eV on average (76% of their mean size, or 3.7 decades in a rate at 250 °C), and rev-vdW-DF2 by 0.30 eV (59%). A second check judged r²SCAN+rVV10's mean errors by pass marks that we fixed beforehand. Its measurements are mostly of small molecules, and its desorptions mostly of weakly bound ones, near 200 K. The 55 free-energy barriers to desorption from metals were 22% off, mostly too high, which passes, but is no better than guessing one value for all (rev-vdW-DF2 was 30% off, mostly too low, and misses). Without Au and Ag r²SCAN+rVV10's error is 32%, which would miss. The 31 on bare oxides and graphite were 18% off, which passes (rev-vdW-DF2 was 29% off, and misses). The 20 prefactors of desorption were 1.5 decades off, mostly too high, which only just passes, but is no better than guessing one value for all. The 16 free-energy barriers to a first reaction on metals were 26% off, mostly too low, which misses (rev-vdW-DF2 was 26% off, mostly too low, and misses). The 14 free-energy barriers to a layer's decomposition on metals were 51% off, mostly too high, which misses, and is no better than guessing one value for all (rev-vdW-DF2 was 50% off, and misses). The worst was four times too high, in a perfect layer that left its fragments no free site, and 3 more layers gave no value. The 10 chances that a precursor reacts at a collision were 4.2 decades off, too high in 8, which misses, and is no better than guessing one value for all (rev-vdW-DF2 was 4.0 decades off, too high in 8, and misses). About half of those references are our estimates from the dose that saturates a face, whereas the calculation is for its best site. The 12 chances that H₂ or CH₄ reacts at a collision with a metal were 1.6 decades off, too high in 12, which passes (rev-vdW-DF2 was 1.0 decades off, too high in 10, and passes). The 43 full layers' densities were 27% off, which misses. On metals the outcome was right for 42 of 43 molecules that react on heating, and 18 of 27 that leave whole, which misses. Another 5 of its slowest cases hadn't ended. No rate was checked for a precursor of Mo, Ru or Hf, on a native oxide, or for any precursor on a layer.", "The layer is one packing in a small periodic cell, on an ideal slab, and a missing molecule repeats in every cell. A real layer has a range of gaps, and boundaries and dirt, and can spread aside to make room. A co-reactant can also change it, as by hydrolysing a silane's remaining ligands. So these numbers don't say whether a real film grows. No barrier in a layer has been checked against a measurement.", "Forty cases on layers were searched again, from another seed and with twice the effort. In r²SCAN+rVV10, 76 bound states moved by 0.06 eV on average (5% of the binding), and three were lower by 0.2 to 0.9 eV. 126 reactions' tops moved by 0.15 eV (13% of their mean distance from the gas's level): 12 were lower by 0.2 to 1.3 eV, and 14 higher by 0.2 to 1.0. So the fastest rate at 250 °C moved over a hundredfold on 17 of 75 faces. Both searches share their potentials and their rules for sites, and can miss the same path.", "Outside the rates, energies are electronic ones, extrapolated to no smearing, with no zero-point, thermal or entropy terms and no spin–orbit coupling. They hold for this slab and coverage, and the slab's size wasn't varied for this case.", "These are calculated steps on ideal slabs, and no forecast of whether or where a film grows, even where the methods agree. A rule that we built on such steps called 22 of 50 published cases of selective deposition rightly (44%), where always saying “no selectivity” gets 25."], "on_the_layer_with_one_molecule_missing": {"the_layer_alone": {"room_above_the_roomiest_site_Å": 3.1, "work_function_eV": 4.04, "dipole_e_Å": 0.95}, "binding": {"value": {"quantity": "adsorption energy of the whole precursor, which is negative where it binds", "eV": {"r²SCAN+rVV10": -4.51, "optB88-vdW": -3.93, "rev-vdW-DF2": -3.82}, "agreement": "The slab's 3 methods with dispersion agree on the sign, and span 0.69 eV, or 15% of r²SCAN+rVV10's value."}, "held_by": "bonding of its O to the face's Ru and bonding of its Ru to the face's Ru", "shortest_distances_Å": {"its O to the face's Ru": 1.92}, "height_of_its_Ru_above_the_undisturbed_layer's_highest_heavy_atom_Å": 0.5, "bader_charge_of_the_bound_molecule_e": -1.91}, "reactions": [{"sort": "scission of its Ru–O bond", "equation": "RuO₄ → RuO₃* + O*", "outcome": "Its products didn't keep their bonds as DFT relaxed them."}, {"sort": "the reaction of a pose as DFT relaxed it", "equation": "RuO₄ → its products* (Ru–O parted)", "outcome": "A pose that the learned potential had reached from the gas, with springs keeping the precursor whole, reacted as DFT relaxed it. No barrier before that pose was searched for.", "values": [{"quantity": "reaction energy with all the products on the surface, from the layer and the gas apart", "eV": {"r²SCAN+rVV10": -5.59, "optB88-vdW": -4.91, "rev-vdW-DF2": -4.88}, "agreement": "The slab's 3 methods with dispersion agree on the sign, and span 0.71 eV, or 13% of r²SCAN+rVV10's value."}], "states": [{"state": "the products on the surface", "energy_eV": -5.59, "height_of_its_Ru_above_the_undisturbed_layer's_highest_heavy_atom_Å": 0.0, "bonded_neighbours_Å": {"Ru140": "O141 1.68, O142 1.84, O144 1.90, Ru100 2.56, Ru99 2.66, Ru79 2.77"}, "bader_charges_e": {"Ru140": 1.35}, "work_function_eV": 4.44, "dipole_e_Å": 0.59}], "positions_Å": {"the products on the surface": "Ru79 -2.61 12.50 12.31; Ru80 -5.35 12.41 12.31; Ru94 0.05 7.73 12.31; Ru95 -2.70 7.74 12.34; Ru99 -1.36 10.11 12.41; Ru100 -4.10 10.14 12.37; Ru140 -2.85 10.83 14.50; O141 -2.28 9.84 15.74; O142 -2.29 12.57 14.25; O143 -1.25 8.42 13.55; O144 -4.66 11.13 14.03"}}], "not_searched": ["No further reaction was searched, since in the learned potential the precursor reacts freely with the face itself."], "note_on_the_rates": "The bound precursor hardly leaves at these temperatures, so its metal is taken up however slowly it then reacts.", "rates": {"celsius": [150, 250, 350], "gas_pressure_Pa": 10, "log10_collisions_with_a_site_per_second": [4.3, 4.3, 4.2], "the_whole_molecule": {"vibrations": "estimated", "entropy_of_adsorption_J_per_mol_K_at_250_C_and_1_bar": -185, "desorption": {"log10_prefactor_per_second_at_250_C": 17.7, "arrhenius_activation_energy_eV_at_250_C": {"r²SCAN+rVV10": 4.49, "rev-vdW-DF2": 3.8, "optB88-vdW": 3.91}, "log10_rate_constant_per_second": {"r²SCAN+rVV10": [-35.8, -25.6, -18.6], "rev-vdW-DF2": [-27.6, -18.9, -13.0], "optB88-vdW": [-28.9, -20.0, -13.9], "spread": [8.2, 6.7, 5.6]}}, "log10_share_of_sites_taken_if_it_did_not_react": {"r²SCAN+rVV10": [0.0, 0.0, 0.0], "rev-vdW-DF2": [0.0, 0.0, 0.0], "optB88-vdW": [0.0, 0.0, 0.0], "spread": [0.0, 0.0, 0.0]}}, "reactions": [{"equation": "RuO₄ → its products* (Ru–O parted)", "note": "No barrier was found on the path to its product, so its rate is an upper limit.", "vibrations": "estimated", "log10_chance_that_a_colliding_molecule_reacts_before_it_leaves": {"r²SCAN+rVV10": [0.0, 0.0, 0.0], "rev-vdW-DF2": [0.0, 0.0, 0.0], "optB88-vdW": [0.0, 0.0, 0.0], "spread": [0.0, 0.0, 0.0]}, "log10_rate_per_site_per_second": {"r²SCAN+rVV10": [4.3, 4.3, 4.2], "rev-vdW-DF2": [4.3, 4.3, 4.2], "optB88-vdW": [4.3, 4.3, 4.2], "spread": [0.0, 0.0, 0.0]}}]}}, "run_times": ["annealing of the layer with the learned potential PET-MAD and D3(BJ), 2 runs (139 to 152 atoms): 424 to 510 s each on 16 vCPUs (AMD EPYC).", "search for the precursor's poses on the layer with the learned potential PET-MAD and D3(BJ), 2 runs (144 to 157 atoms): 726 to 956 s each on 16 vCPUs (AMD EPYC).", "search for the precursor's reaction in the layer with the learned potential PET-MAD and D3(BJ), 2 runs (144 to 157 atoms): 2,022 to 3,882 s each on 16 vCPUs (AMD EPYC).", "r²SCAN+rVV10 relaxation of a molecule in the DFT code, with the learned potential PET-MAD choosing the steps (5 atoms): 27 s on 8 vCPUs (AMD EPYC).", "r²SCAN+rVV10 single point of a molecule in the DFT code, with a search for lower electronic states (5 atoms): 35 s on 8 vCPUs (AMD EPYC).", "r²SCAN+rVV10 relaxation, with the learned potential PET-MAD choosing the steps, 11 runs (139 to 157 atoms): 73 to 945 s each on 16 vCPUs (AMD EPYC, Intel Xeon).", "anneals by molecular dynamics, and relaxations with a learned potential, and not DFT, 4 runs (144 to 157 atoms): 69 to 228 s each on one shared H100.", "r²SCAN+rVV10 single point, with a search for lower electronic states, 9 runs (139 to 157 atoms): 1,262 to 3,322 s each on 16 vCPUs (AMD EPYC, Intel Xeon).", "r²SCAN+rVV10 relaxation, with the learned potential PET-MAD choosing the steps (157 atoms): 1,767 s on 32 vCPUs (Intel Xeon).", "r²SCAN+rVV10 single point, with a search for lower electronic states (157 atoms): 983 s on 32 vCPUs (Intel Xeon).", "r²SCAN+rVV10 search for a saddle in the DFT code, with the learned potential PET-MAD choosing the steps, 2 runs (157 atoms): 3,263 to 5,204 s each on 16 vCPUs (Intel Xeon).", "rev-vdW-DF2 single point, with a search for lower electronic states, 6 runs (139 to 157 atoms): 717 to 1,476 s each on 16 vCPUs (AMD EPYC, Intel Xeon).", "optB88-vdW single point, with a search for lower electronic states, 6 runs (139 to 157 atoms): 518 to 1,278 s each on 16 vCPUs (AMD EPYC).", "rev-vdW-DF2 single point of a molecule in the DFT code, with a search for lower electronic states (5 atoms): 14 s on 8 vCPUs (AMD EPYC).", "optB88-vdW single point of a molecule in the DFT code, with a search for lower electronic states (5 atoms): 13 s on 8 vCPUs (AMD EPYC).", "rev-vdW-DF2 single point, with a search for lower electronic states, 3 runs (144 to 157 atoms): 398 to 1,593 s each on 32 vCPUs (AMD EPYC, Intel Xeon).", "optB88-vdW single point, with a search for lower electronic states, 3 runs (144 to 157 atoms): 266 to 1,656 s each on 32 vCPUs (AMD EPYC, Intel Xeon).", "r²SCAN+rVV10 held relaxation, with the learned potential PET-MAD choosing the steps (144 atoms): 261 s on 16 vCPUs (AMD EPYC)."]}